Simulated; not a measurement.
{"formula": "Be2Sn2As3P", "space_group": "C2", "property": "elastic stiffness", "method": {"name": "r²SCAN, from the stresses under strains of about 1% with the atoms relaxed, at 0 K", "program": "dft", "known_error": "In our tests of r²SCAN on semiconductors and insulators without moments, the bulk modulus was typically 6% from the measured one (167 crystals), and the shear modulus 4%, mostly too high (57)."}, "notes": ["The constants are the independent ones, in Voigt's notation, with x along a and y in the plane of a and b.", "The first three moduli are a polycrystal's, as Hill's means of Reuss's and Voigt's bounds, and they give the sound speeds and the Debye temperature. The hydrostatic bulk modulus is a single crystal's, in the limit of zero pressure. The minimum conductivity is Cahill's estimate of what vibrations alone would carry in the same solid fully disordered, at high temperature, and isn't the crystal's.", "An elastically stable crystal can still have unstable vibrations.", "The values leave out spin–orbit coupling."], "values": {"bulk_modulus_GPa": 70.5, "shear_modulus_GPa": 48.6, "young_modulus_GPa": 119, "poisson_ratio": 0.22, "elastically_stable": true, "elastic_constants_GPa": {"C11": 133, "C12": 46.6, "C13": 31.2, "C22": 117, "C23": 48.2, "C33": 133, "C44": 61.0, "C55": 44.3, "C66": 60.2, "C15": -11.4, "C25": -1.2, "C35": 11.3, "C46": -1.4}, "density_g_per_cm3": 4.91, "hydrostatic_bulk_modulus_GPa": 70.5, "bulk_modulus_bounds_GPa": [70.5, 70.5], "shear_modulus_bounds_GPa": [47.0, 50.2], "universal_anisotropy_index": 0.35, "bulk_over_shear_modulus": 1.45, "young_moduli_along_x_y_z_GPa": [110, 90.0, 108], "linear_compressibilities_along_x_y_z_per_TPa": [4.8, 4.68, 4.69], "longitudinal_sound_speed_km_per_s": 5.25, "transverse_sound_speed_km_per_s": 3.15, "mean_sound_speed_km_per_s": 3.48, "debye_temperature_K": 372, "minimum_lattice_thermal_conductivity_W_per_m_K": 0.83}, "structure": {"cell": {"a": 12.473, "b": 5.562, "c": 5.561, "beta": 116.28}, "sites": [["Be", "4c", 0.1214, 0, 0.3804], ["Sn", "4c", 0.1241, 0.4876, 0.87], ["As", "2a", 0, 0.7955, 0], ["As", "4c", 0.2499, 0.7439, 0.6952], ["P", "2b", 0, 0.1954, 0.5]], "relaxed_in": "r²SCAN", "starting_structure": "a calculated one from the Open Quantum Materials Database"}, "ground_state": {"method": "r²SCAN", "program": "dft", "energy_above_hull_meV_per_atom": 3, "magnetic_order": "none"}, "notes_on_the_results": {"notes": ["The remaining notes are on the crystal's structure and ground state.", "At its size, the gap in r²SCAN is typically 20 to 40% too narrow, by our tests, and can be under half the real one."]}, "run_times": {"this_property": ["r²SCAN relaxation in a fixed cell for the elastic constants, 8 runs (8 atoms, 288 k-points): from 20 s to 32 s (both of those: 4 steps) on 16 vCPUs (AMD EPYC), summing to 3.7 min."]}}